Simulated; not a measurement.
{"formula": "C6H6AgLiN4", "space_group": "P2_1/c", "property": "electric field gradients and quadrupole couplings", "method": {"name": "r²SCAN+rVV10", "program": "dft", "known_error": "In our tests on 74 crystals, 83 quadrupole couplings of various elements lay typically 10% from the measured ones, and within 25% four times in five, though small ones can be far off."}, "notes": ["The gradients are for atoms at rest. Vzz is the tensor's principal value of largest size. A coupling is the size of eQVzz/h, for the isotope's tabulated quadrupole moment Q (Stone, IAEA, INDC(NDS)-0833, 2021). A site's number counts its element's sites in the structure's order.", "Our tests had no ²H, and no ¹⁴N in a molecule. Where water or a CH₃, NH₃ or NH₄ group turns, a measured coupling is an average, and can be far smaller.", "The remaining notes are on the crystal's structure and ground state.", "The gap in r²SCAN+rVV10 is typically 20 to 30% too narrow, by our tests."], "caution": "The crystal's structure or ground state is in some doubt; see the notes after the results.", "values": {"sites": {"Li": {"Vzz_1e21_V_per_m2": 0.088, "asymmetry": 0.44, "isotope": "7Li", "quadrupole_coupling_size_MHz": 0.085, "highest_NQR_line_MHz": 0.044}, "Ag": {"Vzz_1e21_V_per_m2": -33.5, "asymmetry": 0.11}, "C1": {"Vzz_1e21_V_per_m2": 2.12, "asymmetry": 0.06}, "C2": {"Vzz_1e21_V_per_m2": -4.22, "asymmetry": 0.05}, "C3": {"Vzz_1e21_V_per_m2": -6.15, "asymmetry": 0.01}, "C4": {"Vzz_1e21_V_per_m2": -4.21, "asymmetry": 0.0}, "C5": {"Vzz_1e21_V_per_m2": -6.2, "asymmetry": 0.03}, "C6": {"Vzz_1e21_V_per_m2": 2.12, "asymmetry": 0.09}, "N1": {"Vzz_1e21_V_per_m2": -6.88, "asymmetry": 0.04, "Vzz_axis": "along b (towards a neighbouring C)", "isotope": "14N", "quadrupole_coupling_size_MHz": 3.4, "highest_NQR_line_MHz": 2.59}, "N2": {"Vzz_1e21_V_per_m2": -8.24, "asymmetry": 0.03, "Vzz_axis": "towards a neighbouring C", "isotope": "14N", "quadrupole_coupling_size_MHz": 4.07, "highest_NQR_line_MHz": 3.08}, "N3": {"Vzz_1e21_V_per_m2": -7.01, "asymmetry": 0.02, "Vzz_axis": "towards a neighbouring C", "isotope": "14N", "quadrupole_coupling_size_MHz": 3.46, "highest_NQR_line_MHz": 2.61}, "N4": {"Vzz_1e21_V_per_m2": -8.23, "asymmetry": 0.01, "Vzz_axis": "towards a neighbouring C", "isotope": "14N", "quadrupole_coupling_size_MHz": 4.07, "highest_NQR_line_MHz": 3.06}, "H1": {"Vzz_1e21_V_per_m2": 2.79, "asymmetry": 0.04, "isotope": "2H", "quadrupole_coupling_size_MHz": 0.193, "highest_NQR_line_MHz": 0.146}, "H2": {"Vzz_1e21_V_per_m2": 2.74, "asymmetry": 0.04, "isotope": "2H", "quadrupole_coupling_size_MHz": 0.189, "highest_NQR_line_MHz": 0.144}, "H3": {"Vzz_1e21_V_per_m2": 2.75, "asymmetry": 0.04, "isotope": "2H", "quadrupole_coupling_size_MHz": 0.19, "highest_NQR_line_MHz": 0.145}, "H4": {"Vzz_1e21_V_per_m2": 2.7, "asymmetry": 0.05, "isotope": "2H", "quadrupole_coupling_size_MHz": 0.186, "highest_NQR_line_MHz": 0.142}, "H5": {"Vzz_1e21_V_per_m2": 2.74, "asymmetry": 0.05, "isotope": "2H", "quadrupole_coupling_size_MHz": 0.189, "highest_NQR_line_MHz": 0.144}, "H6": {"Vzz_1e21_V_per_m2": 2.79, "asymmetry": 0.05, "isotope": "2H", "quadrupole_coupling_size_MHz": 0.192, "highest_NQR_line_MHz": 0.147}}}, "structure": {"cell": {"a": 7.579, "b": 17.57, "c": 6.66, "beta": 93.02}, "sites": [["Li", "4e", 0.0784, 0.0824, 0.2389], ["Ag", "4e", 0.5221, 0.7168, 0.4002], ["C", "4e", 0.1085, 0.6766, 0.7928], ["C", "4e", 0.1081, 0.5948, 0.8038], ["C", "4e", 0.3048, 0.65, 0.3358], ["C", "4e", 0.3174, 0.0604, 0.866], ["C", "4e", 0.3033, 0.2032, 0.4876], ["C", "4e", 0.4218, 0.0331, 0.7068], ["N", "4e", 0.1099, 0.5294, 0.8121], ["N", "4e", 0.1722, 0.6177, 0.3064], ["N", "4e", 0.2338, 0.0823, 0.9937], ["N", "4e", 0.21, 0.1564, 0.4193], ["H", "4e", 0.111, 0.7002, 0.9441], ["H", "4e", 0.0104, 0.1963, 0.7913], ["H", "4e", 0.2246, 0.6956, 0.7162], ["H", "4e", 0.3326, 0.0114, 0.5861], ["H", "4e", 0.5093, 0.5124, 0.2627], ["H", "4e", 0.5006, 0.5798, 0.8507]], "relaxed_in": "r²SCAN+rVV10", "starting_structure": "a measured one from the Crystallography Open Database"}, "ground_state": {"method": "r²SCAN+rVV10", "program": "dft", "energy_above_hull_meV_per_atom": 265, "magnetic_order": "none"}, "notes_on_the_results": {"notes": ["By Löwdin's projections, N2's p orbital along the axis of Vzz holds 1.51 electrons, and the two across it 1.17 each on average; N3's p orbital along the axis of Vzz holds 1.49 electrons, and the two across it 1.16 each on average; N4's p orbital along the axis of Vzz holds 1.51 electrons, and the two across it 1.18 each on average. These counts move charge from anions to cations, so they compare only between sites with like neighbours, and to about 0.03 electron. In our tests such counts followed large changes of a gradient, but not always those of about 10%.", "The remaining notes are on the crystal's structure and ground state.", "The crystal's relaxation moved far from the starting structure.", "Its volume ends 12% smaller and its cell's c ends 10% shorter than in the measured structure from which it began. The calculation leaves out thermal and zero-point expansion."]}, "run_times": {"this_property": ["r²SCAN+rVV10 single point with electric field gradients (72 atoms, 56 k-points): 38 s on 16 vCPUs (AMD EPYC).", "r²SCAN+rVV10 single point (72 atoms, 56 k-points): 56 s on 16 vCPUs (AMD EPYC).", "Together these used 25 vCPU-minutes."]}}